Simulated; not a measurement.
{"formula": "La2Cu6P5", "space_group": "I4/mmm", "property": "electric field gradients and quadrupole couplings", "method": {"name": "r²SCAN", "program": "dft", "known_error": "In our tests on 74 crystals, 83 quadrupole couplings of various elements lay typically 10% from the measured ones, and within 25% four times in five, though small ones can be far off."}, "notes": ["The gradients are for atoms at rest. Vzz is the tensor's principal value of largest size. A coupling is the size of eQVzz/h, for the isotope's tabulated quadrupole moment Q (Stone, IAEA, INDC(NDS)-0833, 2021). A site's number counts its element's sites in the structure's order."], "caution": "Some of these results are doubtful; see the notes after them.", "structure": {"cell": {"a": 3.883, "c": 28.071}, "sites": [["La", "4e", 0, 0, 0.1496], ["Cu", "4d", 0, 0.5, 0.25], ["Cu", "8g", 0, 0.5, 0.0486], ["P", "2a", 0, 0, 0], ["P", "4e", 0, 0, 0.2973], ["P", "4e", 0, 0, 0.4057]], "relaxed_in": "r²SCAN", "starting_structure": "a calculated one, made by putting other elements into a structure from the Materials Project or the Crystallography Open Database and relaxing it with the learned potential PET-OMat"}, "values": {"sites": {"La": {"Vzz_1e21_V_per_m2": 3.51, "asymmetry": 0.0, "isotope": "139La", "quadrupole_coupling_size_MHz": 17.5, "highest_NQR_line_MHz": 3.74}, "Cu1": {"Vzz_1e21_V_per_m2": 0.38, "asymmetry": 0.0, "Vzz_axis": "along c", "isotope": "63Cu", "quadrupole_coupling_size_MHz": 2.04, "highest_NQR_line_MHz": 1.02}, "Cu2": {"Vzz_1e21_V_per_m2": -1.62, "asymmetry": 0.53, "Vzz_axis": "at right angles to c", "isotope": "63Cu", "quadrupole_coupling_size_MHz": 8.62, "highest_NQR_line_MHz": 4.51}, "P1": {"Vzz_1e21_V_per_m2": 0.98, "asymmetry": 0.0}, "P2": {"Vzz_1e21_V_per_m2": 3.41, "asymmetry": 0.0}, "P3": {"Vzz_1e21_V_per_m2": 2.51, "asymmetry": 0.0}}}, "ground_state": {"method": "r²SCAN", "program": "dft", "energy_above_hull_meV_per_atom": 10, "magnetic_order": "none"}, "notes_on_the_results": {"notes": ["At Cu1, a coarser mesh of k-points changes the gradient by 6%.", "By Löwdin's projections, Cu1's d orbitals hold 9.69 electrons, and dxy + dx²−y² − (dxz + dyz)/2 − dz² is 0.00, with z along the axis of Vzz; Cu2's d orbitals hold 9.70 electrons, and dxy + dx²−y² − (dxz + dyz)/2 − dz² is 0.00, with z along the axis of Vzz. These counts move charge from anions to cations, so they compare only between sites with like neighbours, and to about 0.03 electron. A positive imbalance makes Vzz more positive, but uneven p orbitals, which aren't counted, often outweigh it.", "At La, P1, P2 and P3, a coarser mesh of k-points may change the gradient by up to a quarter, or by 0.04 × 10²¹ V/m² where it is small."]}, "run_times": {"this_property": ["r²SCAN single point with electric field gradients (13 atoms, 1,024 k-points): 18 s on 16 vCPUs (AMD EPYC).", "r²SCAN single point with electric field gradients (13 atoms, 484 k-points): 28 s on 4 vCPUs (AMD EPYC).", "r²SCAN single point (13 atoms, 484 k-points): 48 s on 4 vCPUs (AMD EPYC).", "Together these used 9.9 vCPU-minutes."]}}